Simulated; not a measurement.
{"what": "the O 1s and Ge 2p XPS lines at a defect", "defect": "interstitial H", "place": "0.8 Å into the amorphous GeO₂ from interface 1, Ge(001) under GeO₂", "stack": "GeO₂ on Ge(001)", "series": ["XPS lines: interstitial H in a stack of GeO₂ on Ge(001), by its depth at interface 1, Ge(001) under GeO₂"], "model": "The clean cell has 193 atoms and is 11.4 × 11.4 Å in the plane. It repeats 18 Å of Ge and 11 Å of amorphous GeO₂, with no vacuum. In the plane the Ge has r²SCAN's lattice constant (a = 5.677 Å). The film is one small, fully bonded network of about 3.6 g/cm³, which stands in for the glass. The channel's atoms with one, two and three bonds to O number 4, 4 and 0 at interface 1, and 1, 4 and 3 at interface 2. The cell is one of 48 networks that were annealed by switching bonds under a model of springs, with six H atoms on chosen sorts of site. The learned potential PET-MAD relaxed the lowest, and r²SCAN chose among eight for a low energy, a clean gap, a small field in the channel and a usual density. The cell was aged until 47 anneals and pushes with PET-MAD proposed nothing that r²SCAN put 0.01 eV lower. r²SCAN then relaxed its atoms and its period. A real interface has many local structures, and this is only one.", "method": "XPS binding energies by ΔSCF in VASP 6.6.1, with plane waves to 420 eV and PAW potentials, in the screened hybrid HSE06, the meta-GGA r²SCAN and the GGA PBEsol, each self-consistent. A binding energy is the total energy with one core electron taken from one atom, less the ground state's, with the atoms held. The valence electrons relax about the hole. The hole is spherical and has no spin, and the other core electrons are frozen, so there are no multiplets, spin–orbit splittings, satellites or widths. The structures were relaxed beforehand in our DFT code's HSE06. The runs have the one k-point (¼, ¼, ¼). The electron leaves the cell, and the hole's periodic images are removed by this study's own solution of Komsa and Pasquarello's model, with the layers' calculated optical permittivities. That leaves a lone hole at its nearest interface, with the thick layer on each side going on for ever, and with any layer of under 8.5 Å between them as it is. No layer has free carriers. The defect has the lowest form that a search found near its site, from starts that were built by rule or proposed by learned potentials. It's named as it was built, and its bonds show what it became. Only a few of the added and near atoms have a hole. Most near ones were picked for a bond to an added atom or for the largest change of their potential in our DFT code, so they aren't typical. Each charge has the spin that a search for lower electronic states found in our DFT code, and keeps it with the hole. Of the charges that stayed at the defect, those given are up to three that HSE06 has lowest as the Fermi level crosses the gap of Ge, with the one at its top, and the neutral one of a bare O vacancy. None under −4 was tried, and those over +4 only for some impurities and added protons. The defect's own images are removed by that model too, with static permittivities, and its cell is lined up with the clean stack at the far atoms. The PAW files are Ge_d_GW, H and O. VASP's warning from BRMIX comes once, as a charged cell's run starts from neutral atoms' densities, and is harmless there. Where mixing didn't settle, a run went on by direct minimisation, and any error from FEXCP is that first try's.", "known_errors": "Against measurements, this study's HSE06 values (r²SCAN's at metals) were off on average by 0.32 eV (28.4%) in 55 shifts of atoms at interfaces or defects (with the right sign in 50 of the 51 of 0.3 eV or more), 0.33 eV (12.1%) in 16 shifts between layers (with the right sign in 16 of the 16 of 0.3 eV or more) and 0.42 eV (42% of a typical shift of 1 eV) in 38 lines counted from another element's or from a metal's Fermi level. Our marks are 25% with nine right signs in ten for each of the first two groups, and 0.5 eV for the third. By those, the first misses. Without GeO₂'s values, whose miss led us to change Ge's PAW file, the first group was 0.29 eV (26.6%) off, and the first misses. 49 more measured values have no calculated one. A measured peak's assignment to a bonding is itself often inferred, and some were measured on another shell, as Ga's and Ge's 3d. Of the shifts in the first two groups, O's 12 were 0.50 eV (32.1%) off; Ge's 5 were 0.70 eV (39%) off, too small. As a test of the frozen core, HSE06's shifts between gas molecules were set against all-electron ΔSCF in PySCF: O 1s was, on average over 15 shifts, 0.02 eV (1%) off; Ge 2p was, on average over 4 shifts, 0.04 eV (1%) too large. In r²SCAN, a cell of twice the area moved six shifts in three clean stacks by up to 0.04 eV (4% of a shift of 1 eV), and a 4 × 4 mesh of k-points by up to 0.01. A shift between two layers includes this model's interface dipole. Its error can only be judged from the band offsets, which have the functional's own error too. In our DFT code's HSE06 its barrier for holes from Ge into amorphous GeO₂, as a mean over its interfaces, is 0.64 eV (16%) under the median of 3 laboratories' measurements, which span 0.9 eV. Over this study's defects the size checks average 0.02, 0.03 and 0.07 eV at charges 0, ±1 and ±2 (about 9, 3 and 6% of the initial-state changes), though far-reaching forms have none. At ±3 and ±4, where few have one, the correction for the defect's images averages 0.4 eV (25%). No higher charge has one, so those are the least sure. ", "notes": ["With the defect in charge −1, the H is no atom or hydride, but still a proton on an anion, and each electron beyond charge +1 lies on the stack's own atoms beside it; O181 lies 1.8 Å from its own site in the clean stack; 4 bonds beyond the defect's own atoms have formed or broken, so the changes include a rearrangement of the stack.", "A hole and its periodic images can pull an empty level under the filled ones, and the lowest state then has electrons in that level, which sudden photoemission need not put there. Where that happened or was likely, or the run didn't settle, the value is instead that of the state which direct minimisation reaches from the ground state's orbitals, with no empty bands, of which VASP warns. That is so in HSE06 and r²SCAN for Ge125 in the clean stack, and in PBEsol for Ge124 in the clean stack and O166 in the clean stack.", "No value is given where the hole pulls an empty level under the filled ones, and draws electrons into it, which sudden photoemission need not do. That is so in PBEsol for Ge125 in the clean stack."], "conventions": "A shift is positive where the binding energy is higher, and counts from a layer's mean line in the clean stack: O 1s from that of the amorphous GeO₂ and Ge 2p from that of the Ge. A mean line is that of the layer's regular inner atoms, with their mean initial state and the mean screening of up to three of them. A shift's initial-state part is that of the core's Kohn–Sham level in the ground state, and its final-state part is the rest, which comes from how the hole is screened. Each binding energy is calculated as a difference from the same line in a gas, and put on an absolute scale by the measured O 1s at 539.9 eV in H₂O (as given in Huang, J. Chem. Theory Comput., 20, 7990, 2024). A shift uses no measured value. The valence edge of Ge is its bulk's, at the layer's middle in the clean stack, in each functional's own bands, and a crystal's includes spin–orbit coupling. Its distance from this cell's last filled level is our DFT code's, with r²SCAN's for PBEsol. A measurement from the Fermi level is higher by that level's height over the edge. An IAO charge is an atom's charge in our DFT code's intrinsic atomic orbitals, in HSE06, without the hole. Atoms keep their numbers in the clean stack. A depth counts from the plane that divides two layers, which an interface's own atoms can lie on either side of. Both interfaces are Ge(001) under GeO₂. Added atoms follow the last. A change is an atom's binding energy with the defect, less its own in the clean stack. Places in Å count from the defect's centre, with z across the layers. A size check is what a cell of twice the area, relaxed again, would add to a line's initial-state part, going by the potential at that atom in our DFT code's HSE06. The values don't include it.", "mean_lines_of_the_clean_stack": [{"line": "Ge 2p", "layer": "Ge", "inner_atoms": 65, "of_which_a_hole_counts_in_the_mean": 1, "shift_eV": "the zero", "Ge 2p binding energy from the valence edge of Ge, less that of gaseous GeH₄ from the vacuum, eV": {"HSE06": -7.53, "r²SCAN": -7.45, "PBEsol": -7.22}, "standard_deviation_of_their_initial_state_shifts_in_PBEsol_eV": 0.04, "slope_of_the_layer's_initial_state_shifts_along_z_in_PBEsol_eV_per_nm": -0.03, "part of the line that is screening by the other layers, in the continuum model, eV": 0.02}, {"line": "Ge 2p", "layer": "amorphous GeO₂", "inner_atoms": 11, "of_which_a_hole_counts_in_the_mean": 3, "shift_eV": {"HSE06": 2.38, "r²SCAN": 2.33, "PBEsol": 2.14}, "Ge 2p binding energy from the valence edge of Ge, less that of gaseous GeH₄ from the vacuum, eV": {"HSE06": -5.15, "r²SCAN": -5.12, "PBEsol": -5.09}, "standard_deviation_of_their_initial_state_shifts_in_PBEsol_eV": 0.16, "slope_of_the_layer's_initial_state_shifts_along_z_in_PBEsol_eV_per_nm": -0.06, "part of the line that is screening by the other layers, in the continuum model, eV": -0.22}, {"line": "O 1s", "layer": "amorphous GeO₂", "inner_atoms": 24, "of_which_a_hole_counts_in_the_mean": 3, "shift_eV": "the zero", "O 1s binding energy from the valence edge of Ge, eV": {"HSE06": 531.34, "r²SCAN": 531.52, "PBEsol": 531.73}, "standard_deviation_of_their_initial_state_shifts_in_PBEsol_eV": 0.15, "slope_of_the_layer's_initial_state_shifts_along_z_in_PBEsol_eV_per_nm": -0.06, "part of the line that is screening by the other layers, in the continuum model, eV": -0.24}], "the_same_atoms_in_the_clean_stack": [{"atom": "O181", "place": "0.4 Å into the amorphous GeO₂ from interface 1", "bonds_angstrom": {"Ge121": 1.748, "Ge95": 1.778}, "bond_angles_degrees": [153], "iao_charge": -0.84, "O 1s shift, eV": {"HSE06": -0.75, "r²SCAN": -0.73, "PBEsol": -0.73}, "parts_of_PBEsol's_shift_eV": {"initial_state": -0.08, "final_state": -0.65}}, {"atom": "Ge95", "place": "0.9 Å into the Ge from interface 1", "bonds_angstrom": {"O170": 1.778, "O181": 1.778, "Ge84": 2.429, "Ge85": 2.452}, "iao_charge": 0.94, "Ge 2p shift, eV": {"HSE06": 0.88, "r²SCAN": 0.86, "PBEsol": 0.74}, "parts_of_PBEsol's_shift_eV": {"initial_state": 0.12, "final_state": 0.62}}], "with_the_defect": [{"charge": "+1", "net_spin_moment_mu_B": 0, "Fermi levels at which our DFT code's HSE06 has it lowest of the charges that stayed at the defect, in eV over the valence edge of Ge where that layer comes nearest, in a gap of 0.67 eV": [0.0, 0.62], "place": "1.0 Å into the amorphous GeO₂ from interface 1", "new_bonds_angstrom": {"O181–H194": 1.01}, "atoms_with_a_hole": [{"atom": "O181", "which": "bonded to the added H", "place": "0.6 Å into the amorphous GeO₂ from interface 1", "bonds_angstrom": {"H194": 1.014, "Ge121": 1.885, "Ge95": 1.984}, "bond_angles_degrees": [101, 101, 148], "iao_charge": -0.74, "O 1s shift, eV": {"HSE06": 1.6, "r²SCAN": 1.54, "PBEsol": 1.34}, "parts_of_PBEsol's_shift_eV": {"initial_state": 1.78, "final_state": -0.44}, "change_eV": {"HSE06": 2.35, "r²SCAN": 2.27, "PBEsol": 2.08}, "parts_of_PBEsol's_change_eV": {"initial_state": 1.87, "final_state": 0.21}, "size_check_eV": 0.0}, {"atom": "Ge95", "which": "2.4 Å from the defect's centre", "place": "1.0 Å into the Ge from interface 1", "bonds_angstrom": {"O170": 1.758, "O181": 1.984, "Ge84": 2.425, "Ge85": 2.448}, "iao_charge": 0.83, "Ge 2p shift, eV": {"HSE06": 1.58, "r²SCAN": 1.5, "PBEsol": 1.3}, "parts_of_PBEsol's_shift_eV": {"initial_state": 0.8, "final_state": 0.5}, "change_eV": {"HSE06": 0.7, "r²SCAN": 0.65, "PBEsol": 0.56}, "parts_of_PBEsol's_change_eV": {"initial_state": 0.68, "final_state": -0.12}, "size_check_eV": 0.01}], "near_atoms_angstrom": {"H194": [0.0, 0.0, 0.0], "O181": [-0.38, 0.85, -0.41], "O164": [0.11, -1.21, 0.93], "Ge121": [-0.48, 1.95, 1.11], "Ge95": [-1.27, 0.13, -2.03], "Ge119": [-1.26, -0.9, 2.06], "O167": [-1.2, 0.84, 2.25], "O170": [-2.35, -1.08, -1.34], "Ge127": [1.54, -2.28, 1.08], "O185": [1.12, 2.21, 1.74], "O144": [-2.82, -1.22, 1.43], "O182": [1.55, -3.09, -0.45], "Ge85": [0.4, -1.15, -3.28], "O187": [2.99, -1.4, 1.36], "O165": [3.13, -1.12, -1.48], "O183": [-1.39, 3.35, 0.74], "Ge94": [2.06, -2.4, -2.0]}, "PBEsol's initial-state changes of the near atoms' lines, with no hole, eV": {"O181 1s": 1.87, "O164 1s": 0.92, "Ge121 2p": 0.96, "Ge95 2p": 0.68, "Ge119 2p": 0.69, "O167 1s": 0.72, "O170 1s": 0.41, "Ge127 2p": 0.53, "O185 1s": 0.66, "O144 1s": 0.46, "O182 1s": 0.37, "Ge85 2p": 0.29, "O187 1s": 0.38, "O165 1s": 0.27, "O183 1s": 0.61, "Ge94 2p": 0.28}}, {"charge": "−1", "net_spin_moment_mu_B": 0, "Fermi levels at which our DFT code's HSE06 has it lowest of the charges that stayed at the defect, in eV over the valence edge of Ge where that layer comes nearest, in a gap of 0.67 eV": [0.62, 0.67], "place": "1.0 Å into the amorphous GeO₂ from interface 1", "new_bonds_angstrom": {"Ge119–O181": 2.06, "Ge121–O186": 1.87, "Ge125–O167": 1.83, "O181–H194": 1.01}, "broken_bonds_angstrom": {"Ge95–O181": 2.92}, "atoms_with_a_hole": [{"atom": "O181", "which": "bonded to the added H", "place": "1.9 Å into the amorphous GeO₂ from interface 1", "bonds_angstrom": {"H194": 1.005, "Ge121": 1.806, "Ge119": 2.057}, "bond_angles_degrees": [105, 113, 120], "iao_charge": -0.75, "O 1s shift, eV": {"HSE06": -0.18, "r²SCAN": -0.12, "PBEsol": -0.06}, "parts_of_PBEsol's_shift_eV": {"initial_state": 0.41, "final_state": -0.47}, "change_eV": {"HSE06": 0.58, "r²SCAN": 0.61, "PBEsol": 0.68}, "parts_of_PBEsol's_change_eV": {"initial_state": 0.5, "final_state": 0.18}, "size_check_eV": -0.02}, {"atom": "Ge95", "which": "2.0 Å from the defect's centre", "place": "0.8 Å into the Ge from interface 1", "bonds_angstrom": {"O170": 1.823, "Ge85": 2.437, "Ge84": 2.473}, "bond_angles_degrees": [96, 99, 107], "iao_charge": 0.26, "Ge 2p shift, eV": {"HSE06": -0.89, "r²SCAN": -0.82, "PBEsol": -0.72}, "parts_of_PBEsol's_shift_eV": {"initial_state": -1.03, "final_state": 0.31}, "change_eV": {"HSE06": -1.77, "r²SCAN": -1.67, "PBEsol": -1.46}, "parts_of_PBEsol's_change_eV": {"initial_state": -1.15, "final_state": -0.31}, "size_check_eV": -0.01}], "near_atoms_angstrom": {"H194": [0.0, 0.0, 0.0], "O181": [-0.33, 0.09, 0.95], "Ge95": [-0.06, -0.98, -1.76], "Ge121": [0.34, 1.39, 2.01], "O164": [1.29, -2.01, 1.02], "Ge119": [-0.1, -1.64, 2.05], "O170": [-1.24, -2.33, -1.39], "O183": [-0.27, 2.77, 1.1], "O144": [-1.74, -1.99, 1.52], "O167": [0.3, -0.22, 3.13], "O185": [2.09, 1.52, 2.1], "O150": [2.48, 2.25, -0.53], "Ge84": [-1.54, 0.48, -3.1], "Ge97": [-1.22, 3.4, -0.27], "Ge92": [-2.89, 1.91, -1.43], "O145": [-3.87, 0.98, -0.18], "Ge122": [3.28, 2.15, 1.01]}, "PBEsol's initial-state changes of the near atoms' lines, with no hole, eV": {"O181 1s": 0.5, "Ge95 2p": -1.15, "Ge121 2p": 0.17, "O164 1s": -0.33, "Ge119 2p": -0.09, "O170 1s": -0.62, "O183 1s": -0.29, "O144 1s": -0.36, "O167 1s": 0.06, "O185 1s": -0.16, "O150 1s": -0.02, "Ge84 2p": -0.39, "Ge97 2p": -0.12, "Ge92 2p": -0.13, "O145 1s": -0.15, "Ge122 2p": -0.07}}], "agreement_of_the_functionals_on_the_changes": {"margin": 0.1, "all methods": {"on_each_atom's_sign": {"agree": 4, "disagree": 0}, "on_each_pair's_order": {"agree": 5, "disagree": 1}}, "r²SCAN against HSE06": {"on_each_atom's_sign": {"agree": 4, "disagree": 0}, "on_each_pair's_order": {"agree": 5, "disagree": 0, "too_close_to_tell": 1}, "mean_difference": 0.0, "mean_absolute_difference_as_percent_of_the_mean_size": 4.8, "mean_absolute_difference_in_changes_between_atoms_as_percent_of_their_mean_size": 5.0}, "PBEsol against HSE06": {"on_each_atom's_sign": {"agree": 4, "disagree": 0}, "on_each_pair's_order": {"agree": 5, "disagree": 1}, "mean_difference": 0.0, "mean_absolute_difference_as_percent_of_the_mean_size": 15.2, "mean_absolute_difference_in_changes_between_atoms_as_percent_of_their_mean_size": 15.9}}, "median minutes for one hole on 32 CPUs, with each functional starting from the last one's orbitals": {"PBEsol": 7.4, "r²SCAN": 9.3, "HSE06": 62.6}, "run_times": ["single points of the ground state in VASP, in PBEsol, then r²SCAN, then HSE06, 3 runs (193 to 194 atoms): 4,170 to 6,441 s each on 32 vCPUs (AMD EPYC).", "single points with a core hole in VASP, in PBEsol, then r²SCAN, then HSE06, 13 runs (193 to 194 atoms): 3,226 to 19,117 s each on 32 vCPUs (AMD EPYC, Intel Xeon).", "single points in VASP, with no result as it passed its time limit: 43,204 s on 32 vCPUs (AMD EPYC).", "single points with a core hole and no empty bands in VASP, from PBEsol's ground state, in PBEsol, then r²SCAN, then HSE06, 2 runs (193 atoms): 17,667 to 20,409 s each on 32 vCPUs (AMD EPYC).", "single points with a core hole and no empty bands in VASP, from PBEsol's ground state, in PBEsol, 2 runs (193 atoms): 688 to 823 s each on 32 vCPUs (AMD EPYC)."]}